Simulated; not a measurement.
{"formula": "Cr2B", "space_group": "Fddd", "property": "pair of antisites", "of": {"defect": "B and Cr on each other's sites", "charge": 0}, "method": {"name": "r²SCAN supercell, relaxed in a fixed cell", "program": "dft", "known_error": "It wasn't checked against measurement; in seven tests a larger cell changed it by up to 0.34 eV, and may change it by more where the two atoms aren't neighbours or leave their sites."}, "notes": ["Those differ slightly, which adds to the error of any difference between the runs, and can by itself fail a check.", "An element's sites are numbered in the order in which the structure lists them.", "The remaining notes are on the crystal's structure and ground state.", "r²SCAN puts the magnetic metals Cr, Fe and Co too low in energy beside many of their compounds, so one that has been made can seem unstable, most of all where that element is among its competing phases.", "r²SCAN can give a metal moments that are too large, or that the real one lacks, and can choose the wrong order."], "caution": "The crystal's structure or ground state is in some doubt; see the notes after the results.", "structure": {"origin_choice": 2, "cell": {"a": 4.228, "b": 7.338, "c": 14.582}, "sites": [["Cr", "16f", 0.125, 0.2908, 0.125], ["Cr", "16g", 0.125, 0.125, 0.5412], ["B", "16g", 0.125, 0.125, 0.2505]], "relaxed_in": "r²SCAN", "starting_structure": "a calculated one from the Materials Project"}, "values": {"energy_to_exchange_two_nearby_atoms_eV": null}, "ground_state": {"method": "r²SCAN", "program": "dft", "energy_above_hull_meV_per_atom": 58, "magnetic_order": "antiferromagnetic"}, "notes_on_the_results": {"notes": ["Its energy isn't settled. The relaxation of its likeliest form didn't finish, and that may lie lower than the rest. It changes the moments of atoms over 5.0 Å away by up to 0.3 μB, so the supercell has left the crystal's magnetic state. In a supercell of 96 atoms that repeats every 9.7 Å, the calculation gave 3.60 eV for the exchange of B–Cr1 (2.17 Å). The cell's net moment changed by 0.40 μB. A lone swap's energy in this crystal may be very different, so nothing here counts as a value. A learned potential (PET-OMat) gave DFT its first guess.", "The remaining notes are on the crystal's structure and ground state.", "In its magnetic order, a distortion shifts atoms by up to 0.02 Å, which is averaged out in the structure that is given."]}, "run_times": {"this_property": ["The learned potential PET-OMat, relaxations of a supercell with an antisite pair (96 atoms, 3 defect positions): 54 s on 16 vCPUs (AMD EPYC).", "r²SCAN relaxation in a fixed cell, unfinished, 2 runs (96 atoms, 24 k-points, spin-polarised): 5.0 h each on 16 vCPUs (AMD EPYC).", "r²SCAN relaxation in a fixed cell (96 atoms, 24 k-points, spin-polarised, 11 steps): 3.8 h on 16 vCPUs (AMD EPYC).", "r²SCAN single point (96 atoms, 24 k-points, spin-polarised): 47 min on 16 vCPUs (AMD EPYC).", "r²SCAN single point, 2 runs (12 atoms, spin-polarised): 19 s (192 k-points) and 2.3 min (1,280 k-points) on 16 vCPUs (AMD EPYC).", "r²SCAN single point, 2 runs (96 atoms, 160 k-points, spin-polarised): 17 min each on 32 vCPUs (AMD EPYC).", "r²SCAN relaxation in a fixed cell (96 atoms, 24 k-points, spin-polarised, 6 steps): 10 min on 16 vCPUs (AMD EPYC).", "Together these used 254 vCPU-hours.", "Its runs, timed or not, include those on the perfect crystal."]}}